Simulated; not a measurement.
{"formula": "Zn3MnSe4", "space_group": "P-43m", "property": "refractive index and optical absorption", "method": {"name": "r²SCAN by independent particles, moved to HSE06's gap, without excitons, local fields, phonons or spin–orbit coupling", "program": "dft", "known_error": "We have no test on magnets, and in our tests on 54 other crystals with direct gaps over 1.2 eV, it missed the refractive index measured below the gap by 3% on average."}, "notes": ["In a magnet one shift for all transitions is crude, and those within an ion's own shell, which colour many such crystals, are missing. Its magnetic order, with its orbitals, has less symmetry than the given structure, and so adds to any difference between polarisations. Domains, or warmth, would average that part out.", "The onsets share the error of HSE06's gap. In our tests on eight chalcogenides of divalent manganese, HSE06 missed the measured gap by 0.3 eV on average, and was about 1 eV too narrow in the one oxide.", "The remaining notes are on the crystal's structure and ground state.", "r²SCAN can choose the wrong magnetic order, or give one to a crystal that really has none."], "caution": "Some of these results are doubtful; see the notes after them.", "values": {"refractive_index_at_long_wavelengths": 2.44, "electronic_permittivity": 5.93, "refractive_index_at_589_nm": 2.61, "abbe_number": null, "onset_of_direct_absorption_at_1_per_μm_eV": 2.47, "onset_above_band_gap_eV": 0.05, "onset_of_direct_absorption_at_10_per_μm_eV": 3.66, "direct_absorption_at_589_nm_per_μm": 0, "efficiency_of_an_ideal_solar_cell_0.5_μm_thick_by_direct_absorption_percent": 12.5}, "structure": {"cell": {"a": 5.719}, "sites": [["Zn", "3c", 0, 0.5, 0.5], ["Mn", "1a", 0, 0, 0], ["Se", "4e", 0.2545, 0.2545, 0.2545]], "relaxed_in": "r²SCAN", "starting_structure": "a calculated one, made by putting other elements into a structure from the Materials Project or the Crystallography Open Database and relaxing it with the learned potential PET-OMat"}, "ground_state": {"method": "r²SCAN", "program": "dft", "energy_above_hull_meV_per_atom": 13, "magnetic_order": "antiferromagnetic"}, "notes_on_the_results": {"notes": ["Every transition is moved up by 0.64 eV, which makes the least direct gap 2.41 eV, as in HSE06. That is also its band gap.", "The transition across r²SCAN's least direct gap is allowed: its Kane energy 2|p|²/m is 4.84 eV, as a mean over polarisations. That is summed over the 2 transitions within about 0.03 eV of the lowest.", "Some polarisation reaches 1 per μm at 2.44 eV, and at 2.64 eV all of them do, a spread of 0.20 eV.", "Up to 9 eV, the mean ε₂, smoothed by 0.1 eV, has a peak of 8.6 at 7.0 eV.", "The mean index rises by 0.1875 from 656 to 486 nm, for an Abbe number of 8.6, which doesn't count, since the crystal absorbs at or near those wavelengths.", "Sunlight (AM1.5G) offers 7.4 mA/cm² above the band gap of 2.41 eV, of which a film 500 nm thick on a mirror, with no reflection at its front, absorbs 6.5. With only the radiative loss of a perfect absorber with that gap, a film's efficiency would be 12.5%.", "The order of its spins splits polarisations that the given structure makes alike, so the spread of the onsets is unsure, and the birefringence may owe something to that order.", "The remaining notes are on the crystal's structure and ground state.", "Without a U, the gap in r²SCAN of a compound with moments on an open d shell can be several times too narrow."]}, "run_times": {"this_property": ["HSE06 single point with band energies (16 atoms, 36 k-points, bands at 2 k-points, spin-polarised): 55 s on 16 vCPUs (AMD EPYC).", "r²SCAN single point with independent-particle optics (16 atoms, 128 k-points, 195 bands, k·p interpolation between the k-points, spin-polarised): 86 s on 16 vCPUs (AMD EPYC).", "r²SCAN single point with independent-particle optics (16 atoms, 128 k-points, 1 k-point for the optics, 38 empty bands, spin-polarised): 36 s on 16 vCPUs (AMD EPYC).", "Together these used 47 vCPU-minutes."]}}